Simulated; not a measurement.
{"formula": "Bi2Cr3O8", "space_group": "P6_3mc", "property": "vacancy", "of": {"defect": "Bi vacancy", "site": ["Bi", "2b", "1/3", "2/3", 0], "charge": 0}, "method": {"name": "r²SCAN+U (U = 1 eV on Cr) supercell, relaxed in a fixed cell", "program": "dft", "known_error": ""}, "notes": ["It is in a ferromagnetic supercell of 78 atoms that repeats every 10.3 Å.", "No start put an electron or a hole on a chosen atom, so a lower state in which one is trapped may have been missed.", "In the compound the chemical potential of Bi is at most its element's, and wherever it is lower, the vacancy costs less by as much.", "An element's sites are numbered in the order in which the structure lists them.", "The values leave out spin–orbit coupling.", "The remaining notes are on the crystal's structure and ground state.", "r²SCAN+U can choose the wrong magnetic order, or give one to a crystal that really has none."], "caution": "The crystal's structure or ground state is in some doubt; see the notes after the results.", "values": {"formation_energy_with_its_atom_put_in_its_element_eV": 3.79, "the_same_with_no_atom_moved_eV": 5.06, "element_as": "rhombohedral Bi (space group R-3m)", "change_of_net_moment_muB": -3.0}, "structure": {"cell": {"a": 5.926, "c": 11.768}, "sites": [["Bi", "2b", "1/3", "2/3", 0], ["Bi", "2b", "1/3", "2/3", 0.3594], ["Cr", "6c", 0.1656, 0.8344, 0.678], ["O", "2a", 0, 0, 0.0985], ["O", "2b", "1/3", "2/3", 0.7571], ["O", "6c", 0.1579, 0.8421, 0.2672], ["O", "6c", 0.4887, 0.5113, 0.5858]], "relaxed_in": "r²SCAN+U (U = 1 eV on Cr)", "starting_structure": "a calculated one from the Alexandria database"}, "ground_state": {"method": "r²SCAN+U", "program": "dft", "energy_above_hull_meV_per_atom": 91, "magnetic_order": "ferromagnetic", "kind_of_order_is_decided_in_this_method": false}, "notes_on_the_results": {"notes": ["Of the sites that DFT relaxed, the cheapest is Bi1.", "Relaxing moves the nearest atoms: 3 O by 0.08 Å outwards.", "A learned potential (PET-OMat) gave DFT its first guesses. It also pushed the atoms around this vacancy to look for other minima, and the lowest that it reached in that way led DFT to a higher form. Also relaxed: Bi2 from its first guess, 0.09 eV higher (its largest move is Bi's 0.16 Å); Bi2 from a pushed guess, 0.56 eV higher (its largest move is Bi's 2.61 Å and its shortest new contact is Bi–O at 2.11 Å); Bi1 from a pushed guess, 0.56 eV higher (its largest move is Bi's 1.07 Å and its shortest new contact is Bi–O at 2.37 Å). Part of that comparison is only on the relaxation's coarser k-points.", "The remaining notes are on the crystal's structure and ground state.", "The magnetic order is undecided, since the lowest states are too close to rank with confidence.", "The ground state's Fermi level lies about 0.3 eV below a gap of about 1.6 eV, with 2 holes between them for every 26 atoms.", "The crystal comes out as a metal with its U, which suits insulators: a U favours moments, and an order of charges or orbitals that would open a gap can be missed."]}, "run_times": {"this_property": ["The learned potential PET-OMat, relaxations of a supercell with a vacancy (77 atoms, 2 defect positions): 58 s on 16 vCPUs (Intel Xeon).", "r²SCAN+U relaxation in a fixed cell, 5 runs (3×3×3 k-mesh, spin-polarised): from 2.0 min (77 atoms, 6 steps) to 5.8 min (77 atoms, 8 steps) on 16 vCPUs, summing to 18 min.", "r²SCAN+U single point, 5 runs (spin-polarised): from 47 s (26 atoms, 540 k-points) to 4.6 min (77 atoms, 180 k-points) on 16 vCPUs (AMD EPYC), summing to 12 min.", "r²SCAN+U single point (26 atoms, 81 k-points, spin-polarised): 1.7 min on 4 vCPUs (Intel Xeon).", "Together these used 8.2 vCPU-hours.", "Its runs, timed or not, include those on the perfect crystal, but not any shared ones behind its element's energy."]}}